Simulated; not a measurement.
{"formula": "CaLaNi2", "space_group": "Amm2", "property": "optical response and colour of a metal", "method": {"name": "r²SCAN", "program": "dft", "known_error": "In our tests on 21 metals, its reflectance near 633 nm missed the measured one by 4 percentage points in the median, but by 19 to 28 in copper, TiN and AuAl₂, and in an earlier test by 38 in VN."}, "notes": ["The spectrum is that of independent particles, without local fields or spin–orbit coupling. The free electrons' damping isn't calculated, but taken as 0.1 eV. The transitions between bands are smeared by 0.1 eV, and their lifetimes, which would smooth peaks and dips, are left out.", "A reflectance is a flat surface's at normal incidence, and the colour is that of its mirror reflection in daylight. They and ε are means over polarisations. The film is free-standing and has that mean ε, and the sunlight is AM1.5G. The sphere is far smaller than the wavelength, and a value for a range is a mean over photon energy.", "r²SCAN misplaces the f levels of La, so the transitions from or to them are unreliable.", "The lowest plasmon is taken as the first energy at which ε₁ rises through zero with an ε₂ under 2, or under 5 if that zero is sharp. The strongest peak of energy loss can lie far higher. Over 8 eV ε₁ often grazes zero, so the plasmon can be many eV wide, and another zero could have counted. Its energy hasn't been tested against measurement."], "structure": {"cell": {"a": 4.117, "b": 4.014, "c": 10.804}, "sites": [["Ca", "2a", 0, 0, 0], ["La", "2b", 0.5, 0, 0.2775], ["Ni", "2a", 0, 0, 0.7031], ["Ni", "2b", 0.5, 0, 0.5854]], "relaxed_in": "r²SCAN", "starting_structure": "a calculated one, made by putting other elements into a structure from the Materials Project or the Crystallography Open Database and relaxing it with the learned potential PET-OMat"}, "values": {"unscreened_plasma_energy_of_free_electrons_eV": 3.46, "least_unscreened_plasma_energy_over_polarisations_eV": 2.85, "polarisation_of_plasmon_and_onset": "along a", "lowest_plasmon_eV": 9.39, "interband_onset_eV": null, "reflectance_percent": {"450 nm": 53, "550 nm": 53, "633 nm": 53, "650 nm": 53}, "permittivity_at_633_nm": {"ε1": 0.54, "ε2": 18}, "interband_ε2": {"0.5 eV": 53, "0.75 eV": 38, "1 eV": 29, "1.25 eV": 25, "1.5 eV": 21, "2 eV": 18, "3 eV": 13, "5 eV": 3.9}, "colour_CIELAB": {"L*": 78, "a*": 0, "b*": 0, "C*": 0}, "sunlight_absorbed_by_an_opaque_piece_percent": 43, "daylight_through_a_10_nm_film_percent": 25, "width_of_hyperbolic_range_eV": 0.0, "absorption_of_a_small_sphere_in_water_um2_per_um3": {"400 to 700 nm": 16, "700 to 1350 nm": 5.8}, "mean_interband_ε2_from_800_to_2500_nm": 32}, "ground_state": {"method": "r²SCAN", "program": "dft", "energy_above_hull_meV_per_atom": 40, "magnetic_order": "none"}, "notes_on_the_results": {"notes": ["The DFT code found the electrons' ground state again for the spectrum, with its own PAW datasets, at the structure that an earlier build had relaxed. The spectrum's ε₁ includes, at each photon energy, the part from the empty bands above those that are summed, and from the atoms' cores where their datasets allow that.", "The free electrons' plasma energy is 3.46 eV (3.8 along a, 3.6 along b and 2.8 along c). The plasmon is given for light polarised along a, where the crystal conducts best. With the transitions between bands, the lowest plasmon lies at 9.39 eV, where that polarisation's ε₁ rises through zero and ε₂, with the free electrons' part, is 1.4.", "Up to 8 eV, the mean ε₂ of the transitions between bands has a local peak of 53 at 0.5 eV. For light polarised along a, the ε₂ of the transitions between bands is already over 1 at 0.3 eV, the lowest energy that is looked at, so no onset is given. A clear window, in which it stays under 1 just above the plasmon, is looked for only where the plasmon lies under 5 eV.", "At 633 nm, by axis, ε is −5.2 + 17i along a, −0.72 + 18i along b and 7.6 + 19i along c. Depending on the polarisation, it reflects 58% along a, 52% along b and 48% along c, a contrast of 10 points.", "The absorption of a small sphere of it in water has no strong, clear peak between 0.5 and 5 eV, but rises to 134 μm² per μm³ by 5 eV. The sphere's plasmon needs ε₁ near −3.5 and a small ε₂.", "From 0.39 eV to 2.32 eV, ε₁ is negative for one polarisation and positive for another. But to count as hyperbolic it has to be larger in size than ε₂ in both, and no such range is 0.05 eV wide. Within that stretch it comes nearest at 1.84 eV, where ε is −6.1 + 19i along a, −1.2 + 18i along b and 6.7 + 16i along c.", "ε₁ only grazes zero at the plasmon of 9.39 eV, so a small change in ε₁ would remove that crossing. At energies just above the plasmon it stays under 0.01, and it turns negative again at 9.57 eV. Its widest positive stretch after that is from 10.72 eV to the spectrum's end, at 24.00 eV."]}, "run_times": {"this_property": ["r²SCAN single point with independent-particle optics (4 atoms, 672 k-points, 53 empty bands, k·p interpolation between 336 of the k-points): 57 s on 16 vCPUs (Intel Xeon)."]}}